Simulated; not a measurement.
{"material": "In₀.₁₂₅Ga₀.₈₇₅N/GaN on ZnO(0001)", "family": "junctions of wurtzite nitrides and oxides", "design": {"substrate": "ZnO", "face": "0001", "first": "In0.125Ga0.875N", "second": "GaN"}, "junction": "In₀.₁₂₅Ga₀.₈₇₅N/GaN on ZnO(0001)", "substrate": "ZnO", "face": "0001", "method": "VASP. Each layer is strained to the substrate's lattice and relaxed in r²SCAN+rVV10. Its band edges are HSE06's, plus the shift that spin–orbit coupling gives the valence edge in r²SCAN. A superlattice of the two, relaxed in r²SCAN, lines them up. An alloy's conduction edge is the centre of its lowest unfolded valley.", "check_against_measurements": {"summary": "Against ten measured wurtzite junctions, all with GaN or ZnO as one side, changes in the barrier for holes were worse than predicting none. That comes from ScAlN on GaN, which missed a second-hand value (Jin et al., 2020, as quoted by Lonergan et al., 2026) by 0.79 eV. Our DFT code gives the same barrier within 0.01, and the cause is unchecked. Scandium was left out of these rules after that was seen. The other nine missed by 0.07 on average, where their measured barriers average only 0.11 and none is over 0.25, so they miss the bar too. Of four barriers for electrons, two came out at about half the measured value, and one at over twice it. Larger barriers are unchecked, and the gaps weren't scored.", "properties": {"barrier for electrons": {"bar": "missed, with only four measured junctions against the six needed, which were 0.18 eV off on barriers that average 0.33", "least_change_taken_as_resolved": "0.35 eV"}, "barrier for holes": {"bar": "missed, with an error in a change of 0.25 eV, or 0.09 without one junction with scandium, where predicting no change has 0.17 and the bar is half of that", "least_change_taken_as_resolved": "0.35 eV"}}, "failed": {"barrier for holes, counting one junction with scandium, which was then left out of the family": "an error in a change of 0.25 eV, against a bar of 0.09 and 0.17 for predicting no change"}}, "limits": "The atoms are at rest and the interfaces abrupt. Each layer is taken as coherent and uniform, whether or not it could be grown so. This method's gaps are mostly too small, by up to about 0.3 eV in cubic III–V compounds, 0.5 in cubic II–VI ones and 0.9 in ZnO, so it can close a narrow gap that is really open. On this polar face the layers' polarisation gives them fields. The barriers are the steps at the interfaces, without those. An alloy's small cell can split its top valence bands without any strain, which lifts its valence edge. The small cell also mixes the valleys, so the conduction edge can lie 0.3 eV above the cell's lowest level, and is then uncertain by about 0.1. The line-up is the mean over two cuts of the alloy's cell, of which the first is shown.", "definition": "A barrier is the step in energy that a carrier meets in passing from the first layer into the second, as the mean of the superlattice's two interfaces. For electrons it is the second layer's conduction edge less the first's, and for holes the first layer's valence edge less the second's.", "barriers_eV": {"HSE06": {"electrons": 0.295, "holes": 0.059}, "HSE06 with spin–orbit coupling": {"electrons": 0.295, "holes": 0.056}}, "alignment_as_calculated": "of type I, with both carriers in the first layer, though its smaller barrier is near enough to zero for the method's error to change the type", "fields_along_0001_in_the_superlattices_layers_MV_per_cm": [-0.9, 1.2], "first_layer": {"material": "In0.125Ga0.875N", "cell": "one special quasirandom structure of 32 atoms", "unstrained_a_by_Vegards_law_A": 3.227, "mean_strain_in_plane_percent": 0.03, "strain_along_growth_axis_percent": 0.03, "mean_tensile_stress_in_plane_GPa": 0.1, "mean_bond_lengths_A": {"Ga–N": 1.957, "In–N": 2.102}, "band_gap_eV": {"HSE06": 2.681, "HSE06 with spin–orbit coupling": 2.685}, "HSE06_valleys_above_conduction_edge_eV": {"Γ": [0.0], "U": [2.45, 2.42, 2.45], "M": [3.43, 3.42, 3.43], "K": [3.48]}, "r2SCAN_splitting_of_top_two_valence_bands_by_strain_and_the_cells_low_symmetry_eV": 0.019, "structure_before_relaxing": {"cell_A": [[6.456, 0.0, 0.0], [-3.228, 5.591, 0.0], [0.0, 0.0, 10.494]], "symbols": ["In", "N", "Ga", "N", "Ga", "N", "Ga", "N", "Ga", "N", "In", "N", "Ga", "N", "Ga", "N", "Ga", "N", "Ga", "N", "Ga", "N", "Ga", "N", "Ga", "N", "Ga", "N", "Ga", "N", "Ga", "N"], "positions_A": [[0.0, 1.864, 1.312], [0.0, 1.864, 3.279], [1.614, 0.932, 3.935], [1.614, 0.932, 0.656], [0.0, 1.864, 6.559], [0.0, 1.864, 8.526], [1.614, 0.932, 9.182], [1.614, 0.932, 5.903], [-1.614, 4.659, 1.312], [-1.614, 4.659, 3.279], [0.0, 3.727, 3.935], [0.0, 3.727, 0.656], [-1.614, 4.659, 6.559], [-1.614, 4.659, 8.526], [0.0, 3.727, 9.182], [0.0, 3.727, 5.903], [3.228, 1.864, 1.312], [3.228, 1.864, 3.279], [4.842, 0.932, 3.935], [4.842, 0.932, 0.656], [3.228, 1.864, 6.559], [3.228, 1.864, 8.526], [4.842, 0.932, 9.182], [4.842, 0.932, 5.903], [1.614, 4.659, 1.312], [1.614, 4.659, 3.279], [3.228, 3.727, 3.935], [3.228, 3.727, 0.656], [1.614, 4.659, 6.559], [1.614, 4.659, 8.526], [3.228, 3.727, 9.182], [3.228, 3.727, 5.903]]}, "structure_after_relaxing": {"cell_A": [[6.456, 0.0, 0.0], [-3.228, 5.591, 0.0], [0.0, 0.0, 10.499]], "symbols": ["In", "N", "Ga", "N", "Ga", "N", "Ga", "N", "Ga", "N", "In", "N", "Ga", "N", "Ga", "N", "Ga", "N", "Ga", "N", "Ga", "N", "Ga", "N", "Ga", "N", "Ga", "N", "Ga", "N", "Ga", "N"], "positions_A": [[-0.0, 1.85, 1.287], [-0.0, 1.759, 3.398], [1.619, 0.919, 3.966], [1.72, 0.885, 0.585], [0.0, 1.84, 6.599], [0.0, 1.853, 8.567], [1.637, 0.926, 9.152], [1.62, 0.92, 5.935], [-1.62, 4.674, 1.262], [-1.708, 4.722, 3.216], [0.0, 3.761, 3.983], [0.0, 3.839, 0.604], [-1.635, 4.659, 6.6], [-1.632, 4.657, 8.545], [-0.0, 3.745, 9.149], [-0.0, 3.727, 6.101], [3.228, 1.853, 1.302], [3.228, 1.861, 3.291], [4.837, 0.919, 3.966], [4.736, 0.885, 0.585], [3.228, 1.868, 6.549], [3.228, 1.875, 8.503], [4.819, 0.926, 9.152], [4.836, 0.92, 5.935], [1.62, 4.674, 1.262], [1.708, 4.722, 3.216], [3.228, 3.742, 3.909], [3.228, 3.715, 0.649], [1.635, 4.659, 6.6], [1.632, 4.657, 8.545], [3.228, 3.718, 9.186], [3.228, 3.729, 5.891]]}}, "second_layer": {"material": "GaN", "cell": "four atoms", "unstrained_a_by_Vegards_law_A": 3.182, "mean_strain_in_plane_percent": 1.45, "strain_along_growth_axis_percent": -0.68, "mean_tensile_stress_in_plane_GPa": 6.2, "mean_bond_lengths_A": {"Ga–N": 1.961}, "band_gap_eV": {"HSE06": 3.035, "HSE06 with spin–orbit coupling": 3.036}, "HSE06_valleys_above_conduction_edge_eV": {"Γ": [0.0], "U": [2.31, 2.31, 2.31], "M": [3.06, 3.06, 3.06], "K": [3.4]}, "r2SCAN_splitting_of_top_two_valence_bands_eV": 0.08, "structure_before_relaxing": {"cell_A": [[3.228, 0.0, 0.0], [-1.614, 2.796, 0.0], [0.0, 0.0, 5.137]], "symbols": ["Ga", "N", "Ga", "N"], "positions_A": [[0.0, 1.864, 1.284], [0.0, 1.864, 3.21], [1.614, 0.932, 3.852], [1.614, 0.932, 0.642]]}, "structure_after_relaxing": {"cell_A": [[3.228, 0.0, 0.0], [-1.614, 2.796, 0.0], [0.0, 0.0, 5.146]], "symbols": ["Ga", "N", "Ga", "N"], "positions_A": [[0.0, 1.864, 1.273], [0.0, 1.864, 3.229], [1.614, 0.932, 3.846], [1.614, 0.932, 0.657]]}}, "superlattice_before_relaxing": {"cell_A": [[6.456, 0.0, 0.0], [-3.228, 5.591, 0.0], [0.0, 0.0, 31.186]], "symbols": ["In", "N", "Ga", "N", "Ga", "N", "Ga", "N", "Ga", "N", "In", "N", "Ga", "N", "Ga", "N", "Ga", "N", "Ga", "N", "Ga", "N", "Ga", "N", "Ga", "N", "Ga", "N", "Ga", "N", "Ga", "N", "In", "N", "Ga", "N", "Ga", "N", "In", "N", "Ga", "N", "Ga", "N", "Ga", "N", "Ga", "N", "Ga", "N", "Ga", "N", "Ga", "N", "Ga", "N", "Ga", "N", "Ga", "N", "Ga", "N", "Ga", "N", "Ga", "N", "Ga", "N", "Ga", "N", "Ga", "N", "Ga", "N", "Ga", "N", "Ga", "N", "Ga", "N", "Ga", "N", "Ga", "N", "Ga", "N", "Ga", "N", "Ga", "N", "Ga", "N", "Ga", "N", "Ga", "N"], "positions_A": [[-0.0, 1.85, 1.287], [-0.0, 1.759, 3.398], [1.619, 0.919, 3.966], [1.72, 0.885, 0.585], [0.0, 1.84, 6.599], [0.0, 1.853, 8.567], [1.637, 0.926, 9.152], [1.62, 0.92, 5.935], [-1.62, 4.674, 1.262], [-1.708, 4.722, 3.216], [0.0, 3.761, 3.983], [0.0, 3.839, 0.604], [-1.635, 4.659, 6.6], [-1.632, 4.657, 8.545], [-0.0, 3.745, 9.149], [-0.0, 3.727, 6.101], [3.228, 1.853, 1.302], [3.228, 1.861, 3.291], [4.837, 0.919, 3.966], [4.736, 0.885, 0.585], [3.228, 1.868, 6.549], [3.228, 1.875, 8.503], [4.819, 0.926, 9.152], [4.836, 0.92, 5.935], [1.62, 4.674, 1.262], [1.708, 4.722, 3.216], [3.228, 3.742, 3.909], [3.228, 3.715, 0.649], [1.635, 4.659, 6.6], [1.632, 4.657, 8.545], [3.228, 3.718, 9.186], [3.228, 3.729, 5.891], [-0.0, 1.85, 11.786], [-0.0, 1.759, 13.897], [1.619, 0.919, 14.465], [1.72, 0.885, 11.085], [-1.62, 4.674, 11.761], [-1.708, 4.722, 13.715], [0.0, 3.761, 14.482], [0.0, 3.839, 11.103], [3.228, 1.853, 11.801], [3.228, 1.861, 13.79], [4.837, 0.919, 14.465], [4.736, 0.885, 11.085], [1.62, 4.674, 11.761], [1.708, 4.722, 13.715], [3.228, 3.742, 14.408], [3.228, 3.715, 11.148], [-0.0, 1.864, 17.022], [0.0, 1.864, 18.978], [1.614, 0.932, 19.595], [1.614, 0.932, 16.406], [-0.0, 1.864, 22.168], [0.0, 1.864, 24.124], [1.614, 0.932, 24.74], [1.614, 0.932, 21.551], [-0.0, 1.864, 27.313], [0.0, 1.864, 29.27], [1.614, 0.932, 29.886], [1.614, 0.932, 26.697], [-1.614, 4.659, 17.022], [-1.614, 4.659, 18.978], [-0.0, 3.727, 19.595], [-0.0, 3.727, 16.406], [-1.614, 4.659, 22.168], [-1.614, 4.659, 24.124], [-0.0, 3.727, 24.74], [-0.0, 3.727, 21.551], [-1.614, 4.659, 27.313], [-1.614, 4.659, 29.27], [-0.0, 3.727, 29.886], [-0.0, 3.727, 26.697], [3.228, 1.864, 17.022], [3.228, 1.864, 18.978], [4.842, 0.932, 19.595], [4.842, 0.932, 16.406], [3.228, 1.864, 22.168], [3.228, 1.864, 24.124], [4.842, 0.932, 24.74], [4.842, 0.932, 21.551], [3.228, 1.864, 27.313], [3.228, 1.864, 29.27], [4.842, 0.932, 29.886], [4.842, 0.932, 26.697], [1.614, 4.659, 17.022], [1.614, 4.659, 18.978], [3.228, 3.727, 19.595], [3.228, 3.727, 16.406], [1.614, 4.659, 22.168], [1.614, 4.659, 24.124], [3.228, 3.727, 24.74], [3.228, 3.727, 21.551], [1.614, 4.659, 27.313], [1.614, 4.659, 29.27], [3.228, 3.727, 29.886], [3.228, 3.727, 26.697]]}, "superlattice_after_relaxing": {"cell_A": [[6.456, 0.0, 0.0], [-3.228, 5.591, 0.0], [0.0, 0.0, 31.186]], "symbols": ["In", "N", "Ga", "N", "Ga", "N", "Ga", "N", "Ga", "N", "In", "N", "Ga", "N", "Ga", "N", "Ga", "N", "Ga", "N", "Ga", "N", "Ga", "N", "Ga", "N", "Ga", "N", "Ga", "N", "Ga", "N", "In", "N", "Ga", "N", "Ga", "N", "In", "N", "Ga", "N", "Ga", "N", "Ga", "N", "Ga", "N", "Ga", "N", "Ga", "N", "Ga", "N", "Ga", "N", "Ga", "N", "Ga", "N", "Ga", "N", "Ga", "N", "Ga", "N", "Ga", "N", "Ga", "N", "Ga", "N", "Ga", "N", "Ga", "N", "Ga", "N", "Ga", "N", "Ga", "N", "Ga", "N", "Ga", "N", "Ga", "N", "Ga", "N", "Ga", "N", "Ga", "N", "Ga", "N"], "positions_A": [[0.0, 1.852, 1.301], [0.0, 1.763, 3.411], [1.62, 0.924, 3.97], [1.719, 0.885, 0.604], [0.0, 1.842, 6.596], [0.0, 1.854, 8.563], [1.637, 0.927, 9.141], [1.62, 0.922, 5.938], [-1.623, 4.678, 1.28], [-1.71, 4.726, 3.231], [0.0, 3.766, 3.986], [-0.0, 3.844, 0.638], [-1.635, 4.66, 6.597], [-1.632, 4.658, 8.539], [0.0, 3.746, 9.138], [0.0, 3.728, 6.103], [3.228, 1.856, 1.308], [3.228, 1.865, 3.298], [4.836, 0.924, 3.97], [4.737, 0.885, 0.604], [3.228, 1.87, 6.547], [3.228, 1.875, 8.498], [4.819, 0.927, 9.141], [4.836, 0.922, 5.938], [1.623, 4.678, 1.28], [1.71, 4.726, 3.231], [3.228, 3.744, 3.915], [3.228, 3.721, 0.662], [1.635, 4.66, 6.597], [1.632, 4.658, 8.539], [3.228, 3.718, 9.174], [3.228, 3.73, 5.895], [0.0, 1.85, 11.763], [0.0, 1.759, 13.874], [1.621, 0.92, 14.434], [1.721, 0.884, 11.072], [-1.621, 4.674, 11.743], [-1.71, 4.722, 13.694], [0.0, 3.762, 14.447], [0.0, 3.841, 11.092], [3.228, 1.854, 11.781], [3.228, 1.863, 13.767], [4.835, 0.92, 14.434], [4.735, 0.884, 11.072], [1.621, 4.674, 11.743], [1.71, 4.722, 13.694], [3.228, 3.741, 14.384], [3.228, 3.716, 11.133], [0.0, 1.838, 17.041], [0.0, 1.848, 18.994], [1.616, 0.931, 19.612], [1.623, 0.918, 16.398], [-0.0, 1.863, 22.171], [-0.0, 1.864, 24.122], [1.611, 0.931, 24.741], [1.616, 0.931, 21.561], [-0.0, 1.866, 27.323], [-0.0, 1.868, 29.285], [1.635, 0.926, 29.858], [1.61, 0.933, 26.693], [-1.631, 4.66, 17.062], [-1.626, 4.659, 19.007], [0.0, 3.721, 19.593], [0.0, 3.727, 16.564], [-1.611, 4.657, 22.172], [-1.612, 4.659, 24.123], [-0.0, 3.725, 24.742], [-0.0, 3.724, 21.551], [-1.617, 4.657, 27.301], [-1.62, 4.656, 29.249], [-0.0, 3.75, 29.877], [-0.0, 3.726, 26.693], [3.228, 1.863, 17.017], [3.228, 1.863, 18.978], [4.84, 0.931, 19.612], [4.834, 0.918, 16.398], [3.228, 1.86, 22.182], [3.228, 1.861, 24.131], [4.844, 0.931, 24.741], [4.839, 0.931, 21.561], [3.228, 1.869, 27.292], [3.228, 1.875, 29.235], [4.82, 0.926, 29.858], [4.846, 0.933, 26.693], [1.631, 4.66, 17.062], [1.626, 4.659, 19.007], [3.228, 3.72, 19.622], [3.228, 3.727, 16.37], [1.611, 4.657, 22.172], [1.612, 4.659, 24.123], [3.228, 3.728, 24.733], [3.228, 3.722, 21.568], [1.617, 4.657, 27.301], [1.62, 4.656, 29.249], [3.228, 3.725, 29.882], [3.228, 3.73, 26.68]]}, "run_times": ["r²SCAN+rVV10 relaxation of a strained layer in VASP, 2 runs (4 to 32 atoms): 114 to 2,769 s each on 16 vCPUs (AMD EPYC, Intel Xeon).", "r²SCAN and HSE06 levels of a strained layer in VASP, 2 runs (4 to 32 atoms): 253 to 3,333 s each on 16 vCPUs (AMD EPYC, Intel Xeon).", "r²SCAN levels of a strained layer, without and with spin–orbit coupling, in VASP, 2 runs (4 to 32 atoms): 70 to 1,270 s each on 16 vCPUs (AMD EPYC).", "r²SCAN relaxation of the superlattice in VASP, 2 runs (96 atoms): 1,832 to 2,093 s each on 60 vCPUs (AMD EPYC)."]}